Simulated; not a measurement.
{"formula": "Pb2ZnF6", "space_group": "P4_2/ncm", "property": "Bader charges", "method": {"name": "r²SCAN, with Bader's analysis of the density", "program": "our DFT code", "known_error": "In our tests on over 100 crystals, our DFT code's and VASP's mean charges of an element differed by 0.01 e in the median, and by about 0.3 e at most, in perchlorates, where our DFT code's match a calculation with all the electrons."}, "notes": ["A Bader charge is not an oxidation state: in a salt it's usually smaller, and in an alloy it also counts how the atoms share the space.", "Our own script averages the atoms' charges, and gives any maximum of the density on a bond between two like atoms of a non-metal or metalloid to those atoms.", "The values leave out spin–orbit coupling.", "The remaining notes are on the crystal's structure and ground state.", "Without spin–orbit coupling, the gap in r²SCAN of a halide of Tl or Pb is typically about 10% too narrow.", "With spin–orbit coupling a gap in r²SCAN is usually too narrow, so it needn't be nearer the real one than the gap without."], "caution": "The crystal's structure or ground state is in some doubt; see the notes after the results.", "values": {"mean_charges_e": {"Pb": 1.63, "Zn": 1.51, "F": -0.79}, "mean_basin_volumes_Å3": {"Pb": 20.4, "Zn": 8.3, "F": 13.0}}, "structure": {"origin_choice": 2, "cell": {"a": 5.645, "c": 15.942}, "sites": [["Pb", "8i", 0.0101, 0.0101, 0.1556], ["Zn", "4c", 0, 0, 0.5], ["F", "4a", 0.75, 0.25, 0], ["F", "4b", 0.75, 0.25, 0.75], ["F", "4e", 0.25, 0.25, 0.2579], ["F", "4e", 0.25, 0.25, 0.4662], ["F", "8i", 0.0542, 0.0542, 0.6219]], "relaxed_in": "r²SCAN", "starting_structure": "a calculated one from the Materials Project"}, "ground_state": {"method": "r²SCAN", "program": "our DFT code", "energy_above_hull_meV_per_atom": 0, "magnetic_order": "none"}, "notes_on_the_results": {"notes": ["The remaining notes are on the crystal's structure and ground state.", "The ground state's band edges weren't searched for again with spin–orbit coupling, so its gap with that may be too wide."]}, "run_times": {"this_property": ["Our DFT code, r²SCAN single point with Bader charges (36 atoms, 100 k-points): 17 s on 16 vCPUs (AMD EPYC)."]}}